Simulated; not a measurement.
{"formula": "Rb5SbO5", "space_group": "C2", "property": "refractive index and optical absorption", "method": {"name": "r²SCAN by independent particles, moved to HSE06's gap, without excitons, local fields, phonons or spin–orbit coupling", "program": "dft", "known_error": "In our tests on 54 crystals with direct gaps over 1.2 eV, it missed the refractive index measured below the gap by 3% on average, while Abbe numbers were about a quarter too high, and absorption near the edge was often only half the measured."}, "notes": ["If p, d or f levels of Sb form a band edge, spin–orbit coupling mixes them, which can brighten a weak or forbidden transition, though not one that parity forbids, and can shrink the spread between polarisations.", "The onsets share the error of HSE06's gap. In our tests on 31 oxides and halides of Zn, Cd, Ga, In, Ge, Sn or Sb, HSE06's gap was nearly always narrower than the measured one, by 0.55 eV on average.", "The remaining notes are on the crystal's structure and ground state.", "The gap in r²SCAN is typically 20 to 30% too narrow, by our tests."], "caution": "The crystal's structure or ground state is in some doubt; see the notes after the results.", "structure": {"cell": {"a": 11.802, "b": 5.932, "c": 7.21, "beta": 110.4}, "sites": [["Rb", "2a", 0, 0, 0], ["Rb", "4c", 0.161, 0.4294, 0.3258], ["Rb", "4c", 0.194, 0.4113, 0.8076], ["Sb", "2b", 0, 0.9385, 0.5], ["O", "2b", 0, 0.2632, 0.5], ["O", "4c", 0.1253, 0.8862, 0.3772], ["O", "4c", 0.1264, 0.8669, 0.7634]], "relaxed_in": "r²SCAN", "starting_structure": "a calculated one from the Open Quantum Materials Database"}, "values": {"refractive_index_at_long_wavelengths": 1.72, "electronic_permittivity": 2.96, "refractive_index_at_589_nm": 1.76, "refractive_index_at_589_nm_by_polarisation": {"along b": 1.7, "at 29° from a": 1.78, "at 49° from c": 1.81}, "birefringence_at_long_wavelengths": 0.086, "birefringence_at_589_nm": 0.106, "abbe_number": 22, "onset_of_direct_absorption_at_1_per_μm_eV": 3.32, "onset_above_band_gap_eV": 0.57, "onset_of_direct_absorption_at_10_per_μm_eV": 4.39, "direct_absorption_at_589_nm_per_μm": 0, "efficiency_of_an_ideal_solar_cell_0.5_μm_thick_by_direct_absorption_percent": 2.0}, "ground_state": {"method": "r²SCAN", "program": "dft", "energy_above_hull_meV_per_atom": 56, "magnetic_order": "none"}, "notes_on_the_results": {"notes": ["Every transition is moved up by 0.96 eV, which makes the least direct gap 2.94 eV, as in HSE06. The band gap in HSE06 is 2.75 eV, and without phonons nothing is absorbed between the two.", "The transition across r²SCAN's least direct gap, at Γ, is forbidden or nearly so: its Kane energy 2|p|²/m is under 0.01 eV. No transition at that point up to 3.0 eV higher has a mean Kane energy of 1 eV.", "Direct absorption that is under 1 per μm, but can still matter in a thick piece, begins at the least direct gap of 2.94 eV.", "Some polarisation reaches 1 per μm at 3.19 eV, and at 3.87 eV all of them do, a spread of 0.68 eV. The first polarisation lies nearly perpendicular to the ab plane and the last along b, 90° apart.", "Up to 10 eV, the mean ε₂, smoothed by 0.1 eV, has peaks of 1.3 at 5.5 eV, 1.3 at 6.6 eV and 3.3 at 8.0 eV.", "Sunlight (AM1.5G) offers 3.5 mA/cm² above the band gap of 2.75 eV, of which a film 500 nm thick on a mirror, with no reflection at its front, absorbs 0.9 by direct transitions. With only the radiative loss of a perfect absorber with that gap, a film's efficiency would be 2.0%.", "The remaining notes are on the crystal's structure and ground state.", "The crystal lies 56 meV per atom above another structure of this formula, one built by analogy with a form of Na₅TaO₅, in space group C2/c."]}, "run_times": {"this_property": ["HSE06 single point with band energies (11 atoms, 48 k-points, bands at 3 k-points): 41 s on 16 vCPUs (Intel Xeon).", "r²SCAN single point with independent-particle optics (11 atoms, 72 k-points, 36-point k-mesh for the optics, 91 bands, k·p interpolation between the k-points): 30 s on 4 vCPUs (AMD EPYC).", "r²SCAN single point with independent-particle optics (11 atoms, 72 k-points, 1 k-point for the optics, 19 empty bands): 24 s on 4 vCPUs (AMD EPYC).", "Together these used 15 vCPU-minutes."]}}